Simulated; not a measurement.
{"formula": "BaPdSi", "space_group": "P2_1/c", "property": "optical response and colour of a metal", "method": {"name": "r²SCAN", "program": "dft", "known_error": "In our tests on 21 metals, its reflectance near 633 nm missed the measured one by 4 percentage points in the median, but by 19 to 28 in copper, TiN and AuAl₂, and in an earlier test by 38 in VN."}, "notes": ["The spectrum is that of independent particles, without local fields or spin–orbit coupling. The free electrons' damping isn't calculated, but taken as 0.1 eV. The transitions between bands are smeared by 0.1 eV, and their lifetimes, which would smooth peaks and dips, are left out.", "A reflectance is a flat surface's at normal incidence, and the colour is that of its mirror reflection in daylight. They and ε are means over polarisations. The film is free-standing and has that mean ε, and the sunlight is AM1.5G. The sphere is far smaller than the wavelength, and a value for a range is a mean over photon energy.", "The lowest plasmon is taken as the first energy at which ε₁ rises through zero with an ε₂ under 2, or under 5 if that zero is sharp. The strongest peak of energy loss can lie far higher. Over 8 eV ε₁ often grazes zero, so the plasmon can be many eV wide, and another zero could have counted. Its energy hasn't been tested against measurement."], "values": {"unscreened_plasma_energy_of_free_electrons_eV": 2.24, "least_unscreened_plasma_energy_over_polarisations_eV": 1.72, "polarisation_of_plasmon_and_onset": "in the direction in which the crystal conducts best", "lowest_plasmon_eV": 10.79, "interband_onset_eV": null, "reflectance_percent": {"450 nm": 41, "550 nm": 43, "633 nm": 46, "650 nm": 48}, "permittivity_at_633_nm": {"ε1": -1.0, "ε2": 11}, "interband_ε2": {"0.5 eV": 36, "0.75 eV": 31, "1 eV": 25, "1.25 eV": 21, "1.5 eV": 20, "2 eV": 11, "3 eV": 8.6, "5 eV": 5.9}, "plasmonic_quality_−ε1/ε2_at_633_nm": 0.09, "colour_CIELAB": {"L*": 72, "a*": 1, "b*": 3, "C*": 4}, "sunlight_absorbed_by_an_opaque_piece_percent": 51, "daylight_through_a_10_nm_film_percent": 40, "width_of_hyperbolic_range_eV": 0.0, "absorption_of_a_small_sphere_in_water_um2_per_um3": {"400 to 700 nm": 23, "700 to 1350 nm": 6.9}, "mean_interband_ε2_from_800_to_2500_nm": 26}, "structure": {"cell": {"a": 6.679, "b": 6.698, "c": 7.91, "beta": 118.8}, "sites": [["Ba", "4e", 0.1862, 0.1348, 0.3809], ["Pd", "4e", 0.3995, 0.6076, 0.3235], ["Si", "4e", 0.3094, 0.6464, 0.5827]], "relaxed_in": "r²SCAN", "starting_structure": "a guess, made by putting other elements into a known structure and scaling its cell"}, "ground_state": {"method": "r²SCAN", "program": "dft", "energy_above_hull_meV_per_atom": 43, "magnetic_order": "none"}, "notes_on_the_results": {"notes": ["The free electrons' plasma energy is 2.24 eV (2.6 at 9° from c, 2.3 along b and 1.7 nearly perpendicular to the bc plane). The plasmon is given for light polarised in the direction in which the crystal conducts best. That polarisation's ε₁ first rises through zero at 0.51 eV, but with an ε₂ of 41 that is too damped to count as a plasmon. The lowest zero that is sharp, or has little loss, is the plasmon at 10.79 eV.", "For light polarised in the direction in which the crystal conducts best, the ε₂ of the transitions between bands is already over 1 at 0.3 eV, the lowest energy that is looked at, so no onset is given. A clear window, in which it stays under 1 just above the plasmon, is looked for only where the plasmon lies under 5 eV.", "At 633 nm, by axis, ε is −6.0 + 13i at 16° from c, −0.54 + 11i along b and 3.4 + 9.4i at 45° from a. Depending on the polarisation, the reflectance runs from 36 to 58%, a contrast of 22 points.", "The absorption of a small sphere of it in water has no strong, clear peak between 0.5 and 5 eV, but rises to 71 μm² per μm³ by 5 eV. The sphere's plasmon needs ε₁ near −3.5 and a small ε₂.", "From 1.02 eV to 3.63 eV, ε₁ is negative for one polarisation and positive for another, and that is the widest of several such stretches. But to count as hyperbolic it has to be larger in size than ε₂ in both, and no such range is 0.05 eV wide. Within that stretch it comes nearest at 2.08 eV, where ε is −5.2 + 11i at 17° from c and 4.8 + 9.6i at 45° from a.", "The remaining notes are on the crystal's structure and ground state.", "The crystal lies 43 meV per atom above another structure of this formula, one from the Materials Project in space group P2_13."]}, "run_times": {"this_property": ["r²SCAN single point with independent-particle optics (12 atoms, 210 k-points, 105-point k-mesh for the optics, 191 bands, k·p interpolation between the k-points): 47 s on 16 vCPUs (Intel Xeon)."]}}